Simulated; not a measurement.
{"formula": "In(SeO3)Cl", "space_group": "Pbca", "property": "orbital make-up of the electronic states", "method": {"name": "r²SCAN+rVV10, with Löwdin's projections of the states", "program": "our DFT code", "known_error": "In our tests on 61 crystals, our DFT code and VASP agreed within 0.05 eV on a centre and 1 point on a share nine times in ten, but another choice of orbitals often changes a share by 10 to 60% of itself, and typically moves a centre by 0.1 eV, or by 0.3 for an early metal's d and 0.7 for a metal's p."}, "notes": ["Our DFT code projects the states on free atoms' orbitals, made orthogonal by Löwdin's method, and our own script averages over energy, so counts and shares are approximate.", "A shell's centre is the mean energy of the middle 80% of its filled states, over all its element's atoms, and its marks are the means around their 10% and 90% points. Its count includes its share of the bonds, so a formally empty shell has one too.", "What a shell has below the lowest energy that is counted, as in the 2s bands of N, O and F, is left out, so its count can be short.", "Energies are from the valence-band top, and states are counted down to −12 eV, or −17 for In 5s. A shell may have gaps between its marks, so its centre is a mean and needn't be a level. Weight in a distant band can pull a mark far out, and the centre too.", "The shares of the highest filled and the lowest empty state are means over any states that are degenerate with them. Those within 0.3 eV can differ, since a flatter band nearby can outweigh that state.", "The rest of the states lies in shells that aren't named, such as most elements' outer s, or in no orbital, as between the atoms.", "These states are calculated without spin–orbit coupling, which would split In 5p and Se 4p.", "The remaining notes are on the crystal's structure and ground state.", "The gap in r²SCAN+rVV10 is typically 20 to 30% too narrow, by our tests."], "values": {"filled_shells": {"In 5s": {"electrons_per_atom": 0.6, "centre_eV": -5.58, "lower_mark_eV": -11.2, "upper_mark_eV": -2.8}, "In 5p": {"electrons_per_atom": 0.8, "centre_eV": -3.5, "lower_mark_eV": -6.9, "upper_mark_eV": -1.4}, "Se 4p": {"electrons_per_atom": 2.1, "centre_eV": -4.62, "lower_mark_eV": -6.3, "upper_mark_eV": -1.1}, "Cl 3p": {"electrons_per_atom": 5.4, "centre_eV": -1.64, "lower_mark_eV": -3.4, "upper_mark_eV": -0.7}, "O 2p": {"electrons_per_atom": 4.8, "centre_eV": -2.59, "lower_mark_eV": -6.2, "upper_mark_eV": -0.6}}, "shares_within_0.3_eV_of_the_valence_band_top_percent": {"O 2p": 71, "Se 4p": 10, "Cl 3p": 6, "In 5p": 1, "the rest": 12}, "shares_within_0.3_eV_of_the_conduction_band_bottom_percent": {"In 5s": 35, "Se 4p": 27, "O 2p": 11, "Cl 3p": 10, "In 5p": 1, "the rest": 16}, "shares_of_the_highest_filled_state_percent": {"O 2p": 72, "Se 4p": 10, "Cl 3p": 2, "In 5s": 1, "the rest": 15}, "shares_of_the_lowest_empty_state_percent": {"In 5s": 39, "Se 4p": 26, "Cl 3p": 12, "O 2p": 7, "In 5p": 1, "the rest": 15}}, "structure": {"cell": {"a": 7.052, "b": 16.077, "c": 7.061}, "sites": [["In", "8c", 0.0839, 0.1537, 0.2492], ["Se", "8c", 0.1692, 0.6585, 0.6848], ["Cl", "8c", 0.1675, 0.5426, 0.1914], ["O", "8c", -0.0246, 0.6513, 0.5457], ["O", "8c", 0.1365, 0.1562, 0.5451], ["O", "8c", 0.1657, 0.732, 0.219]], "relaxed_in": "r²SCAN+rVV10", "starting_structure": "a calculated one from the Materials Project"}, "ground_state": {"method": "r²SCAN+rVV10", "program": "our DFT code", "energy_above_hull_meV_per_atom": 0, "magnetic_order": "none"}, "run_times": {"this_property": ["Our DFT code, r²SCAN+rVV10 single point with density of states (48 atoms, 48 k-points, 256-point k-mesh for the density of states): 2.5 min on 16 vCPUs (AMD EPYC)."]}}